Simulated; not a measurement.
{"series": "Core levels after adsorption of the β-diketones on bare TiN(100)", "what_changes": "the end groups", "about": "These values are gathered from the members' own records, and the series may have further members that aren't given here. A pair of members is compared in the methods that have both. The methods disagree on it if two put it in opposite orders, each by more than any stated margin, and it's otherwise too close to tell if one is within that margin. Signs are counted likewise. A percentage is null where the mean size is within the margin. Agreement between methods doesn't show that they're right.", "quantities": [{"quantity": "O 1s binding energy from the Fermi level, in eV", "methods_and_checks": ["Plane-wave PAW DFT in VASP 6.6.1, as the difference of total energies with and without a core hole, corrected on a surface for the hole's periodic images. Each functional takes the same structure, which r²SCAN+rVV10 in our DFT code relaxed, mostly from a learned potential's proposal. Each element's binding energies are tied to one measured line, so the functionals' agreement on their size shows little, and it's their changes between members that test them. The runs have a frozen core, and on our test molecules r²SCAN's 2p shifts of Al, Si, P and S were on average 6 to 7% larger than all-electron PySCF's, by up to 0.6 eV, and some metals' were off by as large a share or more. A small shift whose initial- and final-state parts nearly cancel can be off by a larger one. A member with unlike atoms of an element gives the sort that its note names. Unless the quantity names an element, that atom can be of another element from one member to the next, as the one that binds comes first. Outside metals each face has its own zero, its vacuum level, so a change of binding energy between faces includes that of their potentials, and spectra wouldn't show it as it stands. Members can differ in their site and coverage, and their own records have the known errors."], "members": [{"member": "Hacac", "note": "1s of O in Hacac, bonded to H and C, and to Ti of the surface; its sort is unchecked against measurements", "r²SCAN": 532.77, "RPBE": 532.68, "PBEsol": 532.73}, {"member": "Hhfac", "note": "1s of O in Hhfac, bonded to C, and to Ti of the surface; its sort is unchecked against measurements", "r²SCAN": 531.57, "RPBE": 531.42, "PBEsol": 531.55}], "agreement": {"margin": 0.1, "all methods": {"on_each_member's_sign": {"agree": 2, "disagree": 0}, "on_each_pair's_order": {"agree": 1, "disagree": 0}}, "RPBE against r²SCAN": {"on_each_member's_sign": {"agree": 2, "disagree": 0}, "on_each_pair's_order": {"agree": 1, "disagree": 0}, "mean_difference": -0.12, "mean_absolute_difference_as_percent_of_the_mean_size": 0.0, "mean_absolute_difference_in_changes_between_members_as_percent_of_their_mean_size": 5.0}, "PBEsol against r²SCAN": {"on_each_member's_sign": {"agree": 2, "disagree": 0}, "on_each_pair's_order": {"agree": 1, "disagree": 0}, "mean_difference": -0.03, "mean_absolute_difference_as_percent_of_the_mean_size": 0.0, "mean_absolute_difference_in_changes_between_members_as_percent_of_their_mean_size": 1.7}}}, {"quantity": "shift of the named atom's line from the free molecule's, in eV", "methods_and_checks": ["Plane-wave PAW DFT in VASP 6.6.1, as the difference of total energies with and without a core hole, corrected on a surface for the hole's periodic images. Each functional takes the same structure, which r²SCAN+rVV10 in our DFT code relaxed, mostly from a learned potential's proposal. Each element's binding energies are tied to one measured line, so the functionals' agreement on their size shows little, and it's their changes between members that test them. The runs have a frozen core, and on our test molecules r²SCAN's 2p shifts of Al, Si, P and S were on average 6 to 7% larger than all-electron PySCF's, by up to 0.6 eV, and some metals' were off by as large a share or more. A small shift whose initial- and final-state parts nearly cancel can be off by a larger one. A member with unlike atoms of an element gives the sort that its note names. Unless the quantity names an element, that atom can be of another element from one member to the next, as the one that binds comes first. Outside metals each face has its own zero, its vacuum level, so a change of binding energy between faces includes that of their potentials, and spectra wouldn't show it as it stands. Members can differ in their site and coverage, and their own records have the known errors."], "members": [{"member": "Hacac", "note": "1s of O in Hacac, bonded to H and C, and to Ti of the surface; counted from free Hacac's O bonded to H and C; its sort is unchecked against measurements", "r²SCAN": -3.21, "RPBE": -3.27, "PBEsol": -3.09}, {"member": "Hhfac", "note": "1s of O in Hhfac, bonded to C, and to Ti of the surface; counted from free Hhfac's O bonded to C; its sort is unchecked against measurements", "RPBE": -4.65, "PBEsol": -4.49}]}, {"quantity": "C 1s binding energy from the Fermi level, in eV", "methods_and_checks": ["Plane-wave PAW DFT in VASP 6.6.1, as the difference of total energies with and without a core hole, corrected on a surface for the hole's periodic images. Each functional takes the same structure, which r²SCAN+rVV10 in our DFT code relaxed, mostly from a learned potential's proposal. Each element's binding energies are tied to one measured line, so the functionals' agreement on their size shows little, and it's their changes between members that test them. The runs have a frozen core, and on our test molecules r²SCAN's 2p shifts of Al, Si, P and S were on average 6 to 7% larger than all-electron PySCF's, by up to 0.6 eV, and some metals' were off by as large a share or more. A small shift whose initial- and final-state parts nearly cancel can be off by a larger one. A member with unlike atoms of an element gives the sort that its note names. Unless the quantity names an element, that atom can be of another element from one member to the next, as the one that binds comes first. Outside metals each face has its own zero, its vacuum level, so a change of binding energy between faces includes that of their potentials, and spectra wouldn't show it as it stands. Members can differ in their site and coverage, and their own records have the known errors."], "members": [{"member": "Hacac", "note": "1s of C in Hacac, bonded to 2 C and O, and to Ti of the surface; its sort is unchecked against measurements", "r²SCAN": 285.32, "RPBE": 285.26, "PBEsol": 285.37}, {"member": "Hhfac", "note": "1s of C in Hhfac, bonded to 2 C and O, and to Ti of the surface; its sort is unchecked against measurements", "r²SCAN": 286.0, "RPBE": 285.87, "PBEsol": 285.99}], "agreement": {"margin": 0.1, "all methods": {"on_each_member's_sign": {"agree": 2, "disagree": 0}, "on_each_pair's_order": {"agree": 1, "disagree": 0}}, "RPBE against r²SCAN": {"on_each_member's_sign": {"agree": 2, "disagree": 0}, "on_each_pair's_order": {"agree": 1, "disagree": 0}, "mean_difference": -0.095, "mean_absolute_difference_as_percent_of_the_mean_size": 0.0, "mean_absolute_difference_in_changes_between_members_as_percent_of_their_mean_size": 10.3}, "PBEsol against r²SCAN": {"on_each_member's_sign": {"agree": 2, "disagree": 0}, "on_each_pair's_order": {"agree": 1, "disagree": 0}, "mean_difference": 0.02, "mean_absolute_difference_as_percent_of_the_mean_size": 0.0, "mean_absolute_difference_in_changes_between_members_as_percent_of_their_mean_size": 8.8}}}, {"quantity": "shift from the substrate's own line, of a surface atom that the species has changed, in eV", "methods_and_checks": ["Plane-wave PAW DFT in VASP 6.6.1, as the difference of total energies with and without a core hole, corrected on a surface for the hole's periodic images. Each functional takes the same structure, which r²SCAN+rVV10 in our DFT code relaxed, mostly from a learned potential's proposal. Each element's binding energies are tied to one measured line, so the functionals' agreement on their size shows little, and it's their changes between members that test them. The runs have a frozen core, and on our test molecules r²SCAN's 2p shifts of Al, Si, P and S were on average 6 to 7% larger than all-electron PySCF's, by up to 0.6 eV, and some metals' were off by as large a share or more. A small shift whose initial- and final-state parts nearly cancel can be off by a larger one. A member with unlike atoms of an element gives the sort that its note names. Unless the quantity names an element, that atom can be of another element from one member to the next, as the one that binds comes first. Outside metals each face has its own zero, its vacuum level, so a change of binding energy between faces includes that of their potentials, and spectra wouldn't show it as it stands. Members can differ in their site and coverage, and their own records have the known errors."], "members": [{"member": "Hacac", "note": "2p3/2 of surface Ti bonded to 5 N, and to O of the species; its sort is unchecked against measurements", "r²SCAN": 0.31, "RPBE": 0.25, "PBEsol": 0.24}, {"member": "Hhfac", "note": "2p3/2 of surface Ti bonded to 5 N, and to O of the species; its sort is unchecked against measurements", "r²SCAN": 0.27, "RPBE": 0.22, "PBEsol": 0.22}], "agreement": {"margin": 0.1, "all methods": {"on_each_member's_sign": {"agree": 2, "disagree": 0}, "on_each_pair's_order": {"agree": 0, "disagree": 0, "too_close_to_tell": 1}}, "RPBE against r²SCAN": {"on_each_member's_sign": {"agree": 2, "disagree": 0}, "on_each_pair's_order": {"agree": 0, "disagree": 0, "too_close_to_tell": 1}, "mean_difference": -0.055, "mean_absolute_difference_as_percent_of_the_mean_size": 19.0, "mean_absolute_difference_in_changes_between_members_as_percent_of_their_mean_size": null}, "PBEsol against r²SCAN": {"on_each_member's_sign": {"agree": 2, "disagree": 0}, "on_each_pair's_order": {"agree": 0, "disagree": 0, "too_close_to_tell": 1}, "mean_difference": -0.06, "mean_absolute_difference_as_percent_of_the_mean_size": 20.7, "mean_absolute_difference_in_changes_between_members_as_percent_of_their_mean_size": null}}}]}